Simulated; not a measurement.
{"formula": "KCdScBr6", "space_group": "P-31c", "property": "refractive index and optical absorption", "method": {"name": "r²SCAN+rVV10 by independent particles, moved to HSE06's gap, without excitons, local fields, phonons or spin–orbit coupling", "program": "dft", "known_error": "In our tests on 54 crystals with direct gaps over 1.2 eV, it missed the refractive index measured below the gap by 3% on average, while Abbe numbers were about a quarter too high, and absorption near the edge was often only half the measured."}, "notes": ["The onsets rest on HSE06's gap, which is too narrow in such halides, and leave out excitons, which lower a real edge and so take back part of that error. In our tests on five, that gap lay from 1.5 eV under the measured edge of absorption to 0.3 above it.", "The remaining notes are on the crystal's structure and ground state.", "The gap of a halide in r²SCAN+rVV10 is typically 25 to 35% too narrow, by our tests."], "caution": "Some of these results are doubtful; see the notes after them.", "values": {"refractive_index_at_long_wavelengths": 1.84, "electronic_permittivity": 3.4, "refractive_index_at_589_nm": 1.9, "refractive_index_at_589_nm_by_polarisation": {"across c": 1.91, "along c": 1.87}, "birefringence_at_long_wavelengths": 0.029, "birefringence_at_589_nm": 0.036, "abbe_number": 23, "onset_of_direct_absorption_at_1_per_μm_eV": 4.29, "onset_above_band_gap_eV": 0.01, "onset_of_direct_absorption_at_10_per_μm_eV": 4.63, "direct_absorption_at_589_nm_per_μm": 0, "efficiency_of_an_ideal_solar_cell_0.5_μm_thick_by_direct_absorption_percent": 0.0}, "structure": {"cell": {"a": 7.017, "c": 13.803}, "sites": [["K", "2b", 0, 0, 0], ["Cd", "2c", "1/3", "2/3", 0.25], ["Sc", "2d", "2/3", "1/3", 0.25], ["Br", "12i", 0.0124, 0.3771, 0.637]], "relaxed_in": "r²SCAN+rVV10", "starting_structure": "a calculated one from the Alexandria database"}, "ground_state": {"method": "r²SCAN+rVV10", "program": "dft", "energy_above_hull_meV_per_atom": 25, "magnetic_order": "none"}, "notes_on_the_results": {"notes": ["Every transition is moved up by 0.89 eV, which makes the least direct gap 4.28 eV, as in HSE06. That is also its band gap.", "The transition across r²SCAN+rVV10's least direct gap, at Γ, is weak: its Kane energy 2|p|²/m is 0.22 eV, as a mean over polarisations (0.32 across c and 0.00 along c). Several states lie at each end, and the Kane energy is summed over those at one end. The first transition at that point whose mean Kane energy is 1 eV or more lies 0.31 eV higher.", "Some polarisation reaches 1 per μm at 4.29 eV, and at 4.45 eV all of them do, a spread of 0.17 eV. By axis, it is first reached at 4.29 eV across c and 4.45 eV along c.", "Up to 11 eV, the mean ε₂, smoothed by 0.1 eV, has peaks of 3.1 at 5.1 eV, 3.7 at 6.5 eV, 4.1 at 8.2 eV and 4.2 at 8.8 eV.", "Spin–orbit coupling, which is left out, narrows the least direct gap by 0.14 eV, and may move the onsets by as much."]}, "run_times": {"this_property": ["HSE06 single point with band energies (18 atoms, 12 k-points, bands at 3 k-points): 41 s on 16 vCPUs (Intel Xeon).", "r²SCAN+rVV10 single point with independent-particle optics (18 atoms, 32 k-points, 194 bands, k·p interpolation between the k-points): 90 s on 4 vCPUs (Intel Xeon).", "r²SCAN+rVV10 single point with independent-particle optics (18 atoms, 32 k-points, 1 k-point for the optics, 52 empty bands): 43 s on 4 vCPUs (Intel Xeon).", "Together these used 20 vCPU-minutes."]}}